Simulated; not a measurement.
{"formula": "AgCuCdSiS4", "space_group": "I-4", "property": "point defect", "of": {"defect": "N on S's site"}, "method": {"name": "HSE06 supercell at one k-point, with the atoms held where r²SCAN left them after a search in PBEsol, and corrected for its size", "program": "VASP 6.6.1, with our DFT code for the band gap and the permittivities, and pydefect 0.10.1 for the correction", "known_error": "Only two deep acceptors' levels were checked, which were 0.06 and 0.13 eV deeper than measured; it binds localised holes less deeply than our study in r²SCAN, by up to 2 eV in the widest gaps."}, "notes": ["Charges from +1 to −1 were calculated, in a supercell of 48 atoms whose images lie 10.3 Å apart. There, at one mean-value k-point, away from Γ, VASP relaxed nine defect structures with PBEsol, and then, with r²SCAN, the best at each charge that the defect held. A relaxation stops, often at its first step in the second functional, once it is predicted to gain under 4 meV more in the first or 8 meV in the second, and that gain is counted. One that runs out of steps may have up to 50 meV left. The size correction (after Kumagai and Oba) uses a static permittivity of 8.5 to 9.9 by axis.", "Only the nearest neighbours are listed, so longer bonds may be left out.", "The remaining notes are on the crystal's structure and ground state.", "r²SCAN puts Cu's and Ag's filled d levels too high, so such a compound's gap is typically 0.6 to 1.1 eV too narrow, and can close."], "structure": {"cell": {"a": 5.555, "c": 10.663}, "sites": [["Ag", "2a", 0, 0, 0], ["Cu", "2b", 0, 0, 0.5], ["Cd", "2c", 0, 0.5, 0.25], ["Si", "2d", 0, 0.5, 0.75], ["S", "8g", 0.1992, 0.2644, 0.6291]], "relaxed_in": "r²SCAN", "starting_structure": "a calculated one from the Open Quantum Materials Database"}, "values": {"host_band_gap_eV": 2.12, "stable_charges": [0, -1], "further_charges_may_be_stable": true, "transition_levels": [{"charges": "0/-1", "above_valence_band_eV": 0.69, "below_conduction_band_eV": 1.43}]}, "ground_state": {"method": "r²SCAN", "program": "our DFT code", "energy_above_hull_meV_per_atom": 11, "magnetic_order": "none"}, "notes_on_the_results": {"notes": ["VASP then ran HSE06 on three of the defect's structures and on the perfect cell, with the atoms held. Those are the states that were stable in r²SCAN or might become so, and the hybrid hasn't tested any other charge. The valence-band top is the perfect cell's highest level, moved by r²SCAN's step from its k-point to the true top, and the gap of 2.1 eV is HSE06's by our DFT code.", "As the Fermi level rises through the gap, the defect's charge goes from 0 to −1. (0/−1) lies 0.69 eV above the valence-band top and 1.43 eV below the conduction-band bottom. No positive state was found to be stable in the gap (but no starting structure put a second hole into the first one's distortion).", "Counting from the valence-band top, the study from r²SCAN's energies, in the same gap, has (0/−1) at 0.77 eV. That study's energy at a charge of 0 isn't plain r²SCAN's, whose self-interaction tends to spread a carrier. The trapped hole's energy is taken from its orbital, as calculated in the same structure without that carrier.", "At a charge of −1, it has 1 Si at 1.67 Å, 1 Cu at 1.97 Å, 1 Cd at 2.21 Å and 1 Ag at 2.24 Å, where S had 1 Si at 2.14 Å, 1 Cu at 2.30 Å, 1 Ag at 2.53 Å and 1 Cd at 2.57 Å. At a charge of 0, with one unpaired electron and 65% of the atoms' spin on one Cu and one N, it has 1 Si at 1.70 Å, 1 Cu at 1.90 Å, 1 Ag at 2.19 Å and 1 Cd at 2.28 Å, where S had 1 Si at 2.14 Å, 1 Cu at 2.30 Å, 1 Ag at 2.53 Å and 1 Cd at 2.57 Å, and lies 0.3 Å off the site.", "With self-interaction taken out, the study in r²SCAN traps a hole 0.77 eV from the valence-band top, at a charge of 0. Methods can differ by half an eV or more on such a carrier, even on one structure."]}, "run_times": {"this_property": ["Our DFT code, r²SCAN single point (8 atoms, 4×4×4 k-mesh): 8 s on 4 vCPUs (AMD EPYC).", "Our DFT code, HSE06 single point with band energies (8 atoms, 5×5×5 k-mesh, bands at 1 k-point): 57 s on 16 vCPUs (AMD EPYC).", "Our DFT code, r²SCAN single point with band energies (8 atoms, 128 k-points, bands at 4 k-points): 10 s on 4 vCPUs (AMD EPYC).", "Our DFT code, r²SCAN DFPT Γ-point phonons, permittivity and Born charges with their ground state (8 atoms, 128 k-points, further k-points of its own for the field's response): 43 s on 16 vCPUs (AMD EPYC).", "pydefect, finite-size charge corrections, 14 runs: 2 to 4 s each on 4 vCPUs (AMD EPYC), summing to 36 s.", "Its runs, timed or not, include those on the perfect crystal, and the semilocal search for the defect's structures."]}}